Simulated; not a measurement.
{"material": "monolayer GaSe on RhTe₂", "family": "contacts to monolayer semiconductors", "design": {"channel": "GaSe", "contact": "RhTe2", "face": null}, "system": "monolayer GaSe on RhTe₂", "channel": "GaSe", "contact": "RhTe₂", "contact_structure": "1T", "contact_face": "(0001)", "method": "One unstrained sheet on a slab of the contact, relaxed in r²SCAN+rVV10 by our DFT code, with 0.1 eV of Gaussian smearing, from a structure that the learned potential PET-MAD had chosen and relaxed. The free sheet's HSE06 band edges, with spin–orbit shifts from r²SCAN in VASP, are placed by the electrostatic potential at the sheet's innermost atoms. The values are the cells' weighted mean.", "check_against_measurements": {"summary": "Against published spectra of 18 monolayers on clean conductors (such as those of Bruix et al.), hole barriers were 0.20 eV off (root mean square, and 0.64 at worst), and the change from one channel to another 0.13 eV off, while three monolayer transistors' electron barriers (Xing et al. and Liu et al.) were 0.16 to 0.63 eV under the calculated ones. The change from one contact to another is much less sure: in those spectra it was 0.23 eV off, no better than predicting no change (0.20), and in devices, mostly of thicker flakes that were calculated as one sheet, it was 0.34 eV off against 0.42, a gain that rests on one laboratory's series, with only 5 of 14 large calculated changes measured at half their size or more. One more measured contact gave no result, as its relaxation didn't settle. A later comparison, with one spectrum each of MoSSe, WSSe, PtTe₂, phosphorene, arsenene and PbI₂ (such as that of Sakano et al.), was worse: their hole barriers were 0.38 eV off (0.73 for phosphorene), and a change of channel 0.41 eV, against 0.73 for predicting none. Beyond those, only the dichalcogenides of Mo and W, PtSe₂, InSe and GaSe were compared. The other properties, the metallic compounds and most of the other contacts weren't.", "properties": {"electron barrier": {"bar": "missed, with an error of 0.23 eV in a change of contact in spectra, against 0.20 for predicting no change, though it met the bar in devices and, over all the spectra, for a change of channel", "least_change_taken_as_resolved": "0.45 eV"}, "hole barrier": {"bar": "missed, with an error of 0.23 eV in a change of contact in spectra, against 0.20 for predicting no change, though it met the bar in devices and, over all the spectra, for a change of channel", "least_change_taken_as_resolved": "0.45 eV"}}, "failed": {"a barrier's change between two contacts, against spectra": "an error in a change of 0.23 eV, against a bar of 0.40 and 0.20 for predicting no change, though it beat that against devices"}}, "limits": "This is an ideal, clean and static contact to an undoped sheet, unlike a metal that is evaporated straight onto one. The free sheet's edges are moved rigidly, which leaves out the contact's screening of the gap and the mixing of their states. Barriers read from transistors can be far lower. Only pure Fe, Co and Ni have spin, and no charge density wave is looked for, though a contact's free top layer can relax into one. The sheet can shift one thin slab's work function by up to about 0.3 eV.", "definitions": "The electron barrier is the sheet's conduction edge less the Fermi level, and the hole barrier the Fermi level less its valence edge. The spacing is between the two facing planes of atoms. The work of separation parts the two without letting either relax.", "free_sheet": {"structure": "GaSe type", "lattice_A": [3.75, 3.75], "ionisation_energy_eV": 6.312, "electron_affinity_eV": 3.324}, "values": {"electron_barrier_eV": 1.462, "hole_barrier_eV": 1.526, "work_function_of_slab_underside_eV": 5.196, "vacuum_level_change_on_adding_sheet_eV": -0.409, "rigid_work_of_separation_J_per_m2": 0.257, "spacing_between_outer_planes_A": 3.491}, "cells": [{"contact_thickness": "2 layers", "contact_strains": [-0.0044, -0.0044], "area_A2": 158.34, "weight": 1, "values": {"electron_barrier_eV": 1.462, "hole_barrier_eV": 1.526, "work_function_of_slab_underside_eV": 5.196, "vacuum_level_change_on_adding_sheet_eV": -0.409, "rigid_work_of_separation_J_per_m2": 0.257, "spacing_between_outer_planes_A": 3.491}, "largest_force_eV_per_A": 0.037, "structure_from_learned_potential": {"cell_A": [[-3.75, 12.991, 0.0], [-9.376, -9.743, 0.0], [0.0, 0.0, 30.541]], "symbols": ["Ga", "Ga", "Se", "Se", "Ga", "Ga", "Se", "Se", "Ga", "Ga", "Se", "Se", "Ga", "Ga", "Se", "Se", "Ga", "Ga", "Se", "Se", "Ga", "Ga", "Se", "Se", "Ga", "Ga", "Se", "Se", "Ga", "Ga", "Se", "Se", "Ga", "Ga", "Se", "Se", "Ga", "Ga", "Se", "Se", "Ga", "Ga", "Se", "Se", "Ga", "Ga", "Se", "Se", "Ga", "Ga", "Se", "Se", "Te", "Te", "Te", "Te", "Te", "Te", "Te", "Te", "Te", "Te", "Te", "Te", "Rh", "Rh", "Rh", "Rh", "Rh", "Rh", "Rh", "Rh", "Rh", "Rh", "Rh", "Rh", "Te", "Te", "Te", "Te", "Te", "Te", "Te", "Te", "Te", "Te", "Te", "Te", "Te", "Te", "Te", "Te", "Te", "Te", "Te", "Te", "Te", "Te", "Te", "Te", "Rh", "Rh", "Rh", "Rh", "Rh", "Rh", "Rh", "Rh", "Rh", "Rh", "Rh", "Rh", "Te", "Te", "Te", "Te", "Te", "Te", "Te", "Te", "Te", "Te", "Te", "Te"], "positions_A": [[-10.582, 4.089, 22.358], [-10.565, 4.089, 19.912], [-10.592, 6.254, 23.531], [-10.583, 6.25, 18.73], [-12.463, 7.333, 22.349], [-12.458, 7.33, 19.9], [-12.468, 9.494, 23.53], [-12.48, 9.494, 18.736], [-14.351, 10.566, 22.364], [-14.358, 10.555, 19.92], [-14.334, 12.734, 23.54], [-14.359, 12.722, 18.773], [-8.727, 7.342, 22.351], [-8.725, 7.35, 19.903], [-8.73, 9.504, 23.533], [-8.723, 9.526, 18.748], [-10.603, 10.583, 22.35], [-10.61, 10.59, 19.902], [-10.588, 12.749, 23.522], [-10.594, 12.745, 18.722], [-12.468, 13.82, 22.351], [-12.465, 13.816, 19.903], [-12.458, 15.989, 23.519], [-12.467, 15.974, 18.727], [-6.855, 10.595, 22.376], [-6.861, 10.608, 19.935], [-6.846, 12.767, 23.532], [-6.822, 12.767, 18.756], [-8.721, 13.835, 22.339], [-8.724, 13.843, 19.888], [-8.723, 16.0, 23.509], [-8.716, 16.001, 18.707], [-10.597, 17.078, 22.33], [-10.594, 17.077, 19.878], [-10.608, 19.236, 23.522], [-10.612, 19.258, 18.728], [-3.091, 10.577, 22.394], [-3.087, 10.573, 19.956], [-3.082, 12.756, 23.54], [-3.072, 12.733, 18.786], [-4.96, 13.839, 22.368], [-4.952, 13.842, 19.924], [-4.967, 16.008, 23.528], [-4.951, 15.994, 18.732], [-6.843, 17.075, 22.34], [-6.845, 17.068, 19.89], [-6.855, 19.234, 23.529], [-6.867, 19.242, 18.743], [-8.732, 20.321, 22.362], [-8.741, 20.316, 19.916], [-8.73, 22.488, 23.541], [-8.73, 22.507, 18.799], [-0.025, 0.042, 15.278], [-1.824, 6.529, 15.322], [-2.824, 2.721, 15.332], [-3.773, -1.087, 15.298], [-4.665, -4.878, 15.334], [-4.656, 9.208, 15.257], [-5.58, 5.42, 15.327], [-6.558, 1.663, 15.336], [-7.478, -2.136, 15.352], [-8.438, -5.918, 15.36], [-9.364, 4.388, 15.331], [-10.282, 0.616, 15.288], [-2.226, 0.56, 13.896], [-4.012, 7.024, 13.896], [-4.992, 3.257, 13.895], [-5.96, -0.507, 13.908], [-6.862, -4.31, 13.94], [-6.876, 9.739, 13.896], [-7.769, 5.968, 13.91], [-8.72, 2.241, 13.896], [-9.65, -1.58, 13.917], [-10.615, -5.406, 13.927], [-11.554, 4.926, 13.921], [-12.482, 1.125, 13.884], [-5.318, 11.391, 12.522], [-3.41, 4.866, 12.508], [-4.397, 1.103, 12.495], [-5.32, -2.675, 12.533], [-9.967, 6.534, 12.54], [-6.207, 7.587, 12.518], [-7.152, 3.833, 12.487], [-8.124, 0.067, 12.512], [-9.048, -3.764, 12.551], [-10.003, -7.56, 12.532], [-10.917, 2.773, 12.52], [-11.842, -1.054, 12.527], [0.0, 0.0, 9.804], [-1.875, 6.496, 9.804], [-2.813, 2.706, 9.804], [-3.75, -1.083, 9.804], [-4.688, -4.872, 9.804], [-4.688, 9.202, 9.804], [-5.625, 5.413, 9.804], [-6.563, 1.624, 9.804], [-7.5, -2.165, 9.804], [-8.438, -5.954, 9.804], [-9.376, 4.33, 9.804], [-10.313, 0.541, 9.804], [-2.188, 0.541, 8.422], [-4.063, 7.037, 8.422], [-5.0, 3.248, 8.422], [-5.938, -0.541, 8.422], [-6.875, -4.33, 8.422], [-6.875, 9.743, 8.422], [-7.813, 5.954, 8.422], [-8.751, 2.165, 8.422], [-9.688, -1.624, 8.422], [-10.626, -5.413, 8.422], [-11.563, 4.872, 8.422], [-12.501, 1.083, 8.422], [-5.313, 11.367, 7.0], [-3.438, 4.872, 7.0], [-4.375, 1.083, 7.0], [-5.313, -2.706, 7.0], [-10.001, 6.496, 7.0], [-6.25, 7.578, 7.0], [-7.188, 3.789, 7.0], [-8.126, 0.0, 7.0], [-9.063, -3.789, 7.0], [-10.001, -7.578, 7.0], [-10.938, 2.706, 7.0], [-11.876, -1.083, 7.0]]}, "structure_after_dft": {"cell_A": [[-3.75, 12.991, 0.0], [-9.376, -9.743, 0.0], [0.0, 0.0, 30.541]], "symbols": ["Ga", "Ga", "Se", "Se", "Ga", "Ga", "Se", "Se", "Ga", "Ga", "Se", "Se", "Ga", "Ga", "Se", "Se", "Ga", "Ga", "Se", "Se", "Ga", "Ga", "Se", "Se", "Ga", "Ga", "Se", "Se", "Ga", "Ga", "Se", "Se", "Ga", "Ga", "Se", "Se", "Ga", "Ga", "Se", "Se", "Ga", "Ga", "Se", "Se", "Ga", "Ga", "Se", "Se", "Ga", "Ga", "Se", "Se", "Te", "Te", "Te", "Te", "Te", "Te", "Te", "Te", "Te", "Te", "Te", "Te", "Rh", "Rh", "Rh", "Rh", "Rh", "Rh", "Rh", "Rh", "Rh", "Rh", "Rh", "Rh", "Te", "Te", "Te", "Te", "Te", "Te", "Te", "Te", "Te", "Te", "Te", "Te", "Te", "Te", "Te", "Te", "Te", "Te", "Te", "Te", "Te", "Te", "Te", "Te", "Rh", "Rh", "Rh", "Rh", "Rh", "Rh", "Rh", "Rh", "Rh", "Rh", "Rh", "Rh", "Te", "Te", "Te", "Te", "Te", "Te", "Te", "Te", "Te", "Te", "Te", "Te"], "positions_A": [[-10.581, 4.09, 22.351], [-10.563, 4.093, 19.921], [-10.593, 6.253, 23.512], [-10.585, 6.249, 18.738], [-12.464, 7.333, 22.343], [-12.458, 7.329, 19.909], [-12.469, 9.492, 23.514], [-12.48, 9.49, 18.744], [-14.35, 10.564, 22.356], [-14.356, 10.552, 19.927], [-14.336, 12.732, 23.518], [-14.36, 12.72, 18.782], [-8.729, 7.342, 22.342], [-8.728, 7.349, 19.909], [-8.732, 9.502, 23.511], [-8.724, 9.524, 18.755], [-10.606, 10.58, 22.341], [-10.61, 10.586, 19.908], [-10.589, 12.746, 23.498], [-10.596, 12.741, 18.733], [-12.471, 13.817, 22.341], [-12.466, 13.816, 19.909], [-12.458, 15.986, 23.496], [-12.467, 15.973, 18.739], [-6.856, 10.593, 22.364], [-6.861, 10.606, 19.936], [-6.848, 12.764, 23.507], [-6.822, 12.766, 18.767], [-8.722, 13.834, 22.328], [-8.726, 13.842, 19.892], [-8.724, 15.997, 23.487], [-8.718, 15.999, 18.716], [-10.597, 17.077, 22.321], [-10.592, 17.077, 19.884], [-10.609, 19.235, 23.497], [-10.615, 19.257, 18.74], [-3.091, 10.574, 22.379], [-3.088, 10.574, 19.956], [-3.083, 12.752, 23.514], [-3.07, 12.739, 18.8], [-4.96, 13.838, 22.359], [-4.953, 13.846, 19.93], [-4.969, 16.005, 23.507], [-4.953, 15.995, 18.743], [-6.844, 17.073, 22.331], [-6.848, 17.066, 19.896], [-6.858, 19.232, 23.506], [-6.869, 19.241, 18.757], [-8.732, 20.322, 22.351], [-8.742, 20.319, 19.921], [-8.732, 22.487, 23.517], [-8.73, 22.507, 18.803], [-0.041, 0.035, 15.222], [-1.827, 6.51, 15.27], [-2.844, 2.709, 15.276], [-3.794, -1.098, 15.241], [-4.675, -4.905, 15.284], [-4.666, 9.176, 15.195], [-5.584, 5.388, 15.269], [-6.566, 1.658, 15.282], [-7.485, -2.142, 15.306], [-8.454, -5.927, 15.316], [-9.37, 4.379, 15.279], [-10.28, 0.612, 15.232], [-2.246, 0.549, 13.865], [-4.015, 6.992, 13.865], [-5.003, 3.236, 13.84], [-5.983, -0.511, 13.874], [-6.874, -4.319, 13.937], [-6.894, 9.722, 13.882], [-7.768, 5.95, 13.876], [-8.721, 2.244, 13.856], [-9.655, -1.59, 13.9], [-10.626, -5.424, 13.904], [-11.562, 4.925, 13.906], [-12.491, 1.112, 13.871], [-5.328, 11.369, 12.504], [-3.417, 4.84, 12.464], [-4.409, 1.076, 12.451], [-5.334, -2.689, 12.51], [-9.973, 6.523, 12.516], [-6.212, 7.575, 12.49], [-7.16, 3.82, 12.436], [-8.146, 0.056, 12.475], [-9.059, -3.78, 12.527], [-10.011, -7.584, 12.504], [-10.933, 2.758, 12.501], [-11.855, -1.072, 12.507], [0.0, 0.0, 9.825], [-1.875, 6.496, 9.825], [-2.813, 2.706, 9.825], [-3.75, -1.083, 9.825], [-4.688, -4.872, 9.825], [-4.688, 9.202, 9.825], [-5.625, 5.413, 9.825], [-6.563, 1.624, 9.825], [-7.5, -2.165, 9.825], [-8.438, -5.954, 9.825], [-9.376, 4.33, 9.825], [-10.313, 0.541, 9.825], [-2.188, 0.541, 8.462], [-4.063, 7.037, 8.462], [-5.0, 3.248, 8.462], [-5.938, -0.541, 8.462], [-6.875, -4.33, 8.462], [-6.875, 9.743, 8.462], [-7.813, 5.954, 8.462], [-8.751, 2.165, 8.462], [-9.688, -1.624, 8.462], [-10.626, -5.413, 8.462], [-11.563, 4.872, 8.462], [-12.501, 1.083, 8.462], [-5.313, 11.367, 7.04], [-3.438, 4.872, 7.04], [-4.375, 1.083, 7.04], [-5.313, -2.706, 7.04], [-10.001, 6.496, 7.04], [-6.25, 7.578, 7.04], [-7.188, 3.789, 7.04], [-8.126, 0.0, 7.04], [-9.063, -3.789, 7.04], [-10.001, -7.578, 7.04], [-10.938, 2.706, 7.04], [-11.876, -1.083, 7.04]]}}], "notes_on_the_results": {"notes": ["the contact's top layer has distorted, by up to 0.08 Å, as in a charge density wave that fits this cell or by the sheet's pull, while the slab's bottom was held flat, so the barriers and the step in the vacuum level include any change that this makes in the contact"]}, "run_times": ["starting structure from the learned potential PET-MAD (124 atoms): 39 s on 16 vCPUs (AMD EPYC).", "r²SCAN+rVV10 relaxation in our DFT code (124 atoms): 412 s on 60 vCPUs (AMD EPYC).", "r²SCAN+rVV10 single point in our DFT code (124 atoms): 360 s on 60 vCPUs (AMD EPYC).", "r²SCAN+rVV10 single points on the whole and its two parts in our DFT code (124 atoms): 260 s on 60 vCPUs (AMD EPYC)."]}